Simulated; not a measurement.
{"layers_of": "N(CH3)2", "formula": "C2H6N", "series": "Only the coverage changes.", "face": "PtSi(011)", "about": "Part of a network of reactions for the thermal atomic layer deposition of PtSi on itself. The slab was cut from the crystal at rev-vdW-DF2's lattice (a = 5.657, b = 3.626, c = 5.967 Å), and is 8.2 Å thick, with its lowest 50% of atoms held and Si outermost. In rev-vdW-DF2 it had the lowest surface energy of 37 endings of 9 low-index faces that aren't polar, each in its smallest cell, at chemical potentials midway between those of the film's equilibria with its two neighbouring solids. In rev-vdW-DF2's tests of this slab with Cl, CO and an adatom, a finer k-mesh than the energies' moved an energy of adsorption by up to 0.02 eV (1.4%), and more held layers by 0.11 eV (9.7%), where the percentages are of those energies' mean size.", "method": "Plane-wave PAW DFT in our DFT code. rev-vdW-DF2 made the structures and vibrations, from starts that learned potentials proposed, and r²SCAN+rVV10, optB88-vdW and RPBE are single points on those structures. optB88-vdW is close kin to rev-vdW-DF2, so their agreement shows little. RPBE has no dispersion, so it binds large fragments too weakly, to the slab and to each other. A star marks what is adsorbed. Energies are electronic, with no zero-point energy unless they say so. PET-MAD ran with D3 dispersion. The slab is Pt48Si48, with its lowest 48 atoms held, in a cell of 1.58 nm² by 25 Å, with a dipole correction. Its k-mesh is 2×2 shifted for structures and 2×2 shifted for energies, which are extrapolated from a Gaussian smearing of 0.2 eV. Each energy had a search for lower electronic states. rev-vdW-DF2's also tested for a magnet, and the other methods have spin only where it found one. Each layer is the lowest that was found with every copy whole and touching the slab, and with no atom of the slab over about 1.8 Å from its site. It has to repeat with the cell, so an order that doesn't fit is missed. Copies may not come within bonding distance, of about 1.25 single bonds, except by metal, Si or B atoms, or as bare P. Nothing here tests a layer against breaking up, or against a compound of the film.", "known_errors": ["Against 9 binding energies of H, O and small molecules on Ru, Rh and Ir, derived from measurements, the mean absolute error was 0.33 eV (29% of the mean size) in rev-vdW-DF2, 0.49 (43%) in r²SCAN+rVV10, 0.33 (29%) in optB88-vdW and 0.29 (25%) in RPBE. In rev-vdW-DF2, all of them were too strong. RPBE's error is mostly that of NH₃ and two alkanes, which it binds too weakly or not at all. In rev-vdW-DF2, 7 differences between them of over 0.2 eV (0.61 on average) were 25% off, and 100% had the right sign. So rev-vdW-DF2 missed our pass mark (0.2 eV and 25%, with differences under 50% off and 85% right in sign). Trends between faces are barely tested. No measured case had a halogen, a precursor or a large ligand, or was on Mo or a compound.", "Against the 7 densest layers seen in vacuum on Ru and Rh, the mean absolute error was 0.10 of a layer (17% of the mean size) in rev-vdW-DF2, 0.14 (23%) in r²SCAN+rVV10, 0.10 (17%) in optB88-vdW and 0.08 (14%) in RPBE. Ours end where one more molecule binds by under 30 kT, partly at assumed temperatures, and Cl's and Br's were 56% and 31% too dense in rev-vdW-DF2, though slow sticking may limit the measured ones. Against 2 measured falls of binding with coverage on Ru, the mean absolute error was 0.18 eV (41% of the mean size) in rev-vdW-DF2, 0.15 (34%) in r²SCAN+rVV10, 0.18 (40%) in optB88-vdW and 0.07 (16%) in RPBE. So rev-vdW-DF2 met our pass mark (20% in the layers, and 0.2 eV and 50% in the falls). No measured case was of a large ligand, or on Mo or a compound.", "For 42 random fragments and faces, a search twice as long from another seed differed by 0.010 eV a copy on average over 216 counts (4% of their mean change with coverage), and 0.24 at worst, where no atom of the slab had moved by over 0.8 Å. Where one had, it was 0.037 eV a copy on average over 69 counts (11% of their mean change with coverage), and 0.23 at worst.", "In 54 random cases with no spin in the narrower cells, VASP's r²SCAN+rVV10 gave the changes in a copy's mean energy with coverage within 0.011 eV of this program's on average (2.4% of their mean size), and 0.05 eV at worst."], "search": "At each count the learned potential PET-MAD began 48 to 112 relaxations, of ordered and random arrangements and of changes to the lowest. Another learned potential also ranked the lowest, with short anneals. DFT relaxed up to 5 of each count, and a lower one may exist.", "reaction": "2 CH4(g) + NH3(g) → N(CH3)2* + 2.5 H2(g)", "how_to_read": "A further copy's energy is the mean for those added since the row before. Structures have z from the clean slab's highest atom, and leave out H. Distances between copies leave out H.", "clean_face_in_rev-vdW-DF2": {"sides_Å": [[13.3, 0.0], [-5.96, 11.88]], "repeats_of_its_smallest_cell": 4, "work_function_eV": 5.07, "highest_atoms_Å": "Si 3.23 7.17 -1.88; Si -1.58 10.14 -1.88; Si 8.04 4.20 -1.88; Si -0.44 1.22 -1.88; Si 4.39 10.55 -1.88; Si 5.53 1.64 -1.88; Si 9.20 7.59 -1.88; Si 0.72 4.61 -1.88; Pt 5.21 8.37 -1.12; Pt 0.40 11.34 -1.12; Pt 10.02 5.40 -1.12; Pt 1.54 2.43 -1.12; Pt 10.53 0.98 -1.12; Pt 5.72 3.95 -1.12; Pt -3.91 9.89 -1.12; Pt 0.90 6.92 -1.12; Pt 7.83 1.90 -0.97; Pt 3.02 4.87 -0.96; Pt 6.69 10.82 -0.96; Pt -1.80 7.84 -0.97; Pt 2.43 9.34 -0.97; Pt 3.58 0.42 -0.97; Pt 7.24 6.37 -0.97; Pt -1.24 3.40 -0.97; Si 0.15 9.08 0.00; Si 1.30 0.17 0.00; Si 4.96 6.11 0.00; Si 9.77 3.14 0.00; Si 2.66 11.63 0.00; Si 3.81 2.72 0.00; Si 7.48 8.66 0.00; Si -1.00 5.69 -0.01"}, "layers": [{"copies": 1, "per_nm²": 0.6, "each_further_copy_eV": {"rev-vdW-DF2": 0.48, "r²SCAN+rVV10": 0.5, "optB88-vdW": 0.4, "RPBE": 1.41, "range": "1.01 eV, 145% of their mean size (0.10 eV without RPBE)", "signs": "agree"}, "in_rev-vdW-DF2": {"copies_by_their_bonds": {"N to 1 Si": 1}, "bonds_to_the_slab_Å": {"N–Si": "1.72"}, "mean_bader_charge_e": -0.68, "work_function_eV": 4.68, "largest_move_of_a_slab_atom_Å": 0.07, "structure_Å": "C 6.64 8.20 2.58; N 7.73 8.52 1.66; C 9.02 8.64 2.32"}}, {"copies": 3, "per_nm²": 1.9, "each_further_copy_eV": {"rev-vdW-DF2": 0.47, "r²SCAN+rVV10": 0.5, "optB88-vdW": 0.38, "RPBE": 1.5, "range": "1.12 eV, 157% of their mean size (0.12 eV without RPBE)", "signs": "agree"}, "mean_of_all_copies_eV": {"rev-vdW-DF2": 0.47, "r²SCAN+rVV10": 0.5, "optB88-vdW": 0.38, "RPBE": 1.47}, "in_rev-vdW-DF2": {"copies_by_their_bonds": {"N to 1 Si": 3}, "bonds_to_the_slab_Å": {"N–Si": "1.72 to 1.73"}, "to_the_nearest_other_copy_Å": "3.57 to 4.11", "mean_bader_charge_e": -0.7, "work_function_eV": 4.14, "largest_move_of_a_slab_atom_Å": 0.07, "structure_Å": "C 1.85 11.08 2.58; N 2.91 11.52 1.67; C 4.21 11.61 2.31; C -4.65 11.12 2.58; N -4.93 12.21 1.66; C -5.40 13.42 2.32; C 10.40 3.89 2.59; N 9.46 3.25 1.68; C 8.14 3.08 2.26"}}, {"copies": 4, "per_nm²": 2.5, "each_further_copy_eV": {"rev-vdW-DF2": 0.49, "r²SCAN+rVV10": 0.54, "optB88-vdW": 0.38, "RPBE": 1.62, "range": "1.24 eV, 164% of their mean size (0.16 eV without RPBE)", "signs": "agree"}, "mean_of_all_copies_eV": {"rev-vdW-DF2": 0.48, "r²SCAN+rVV10": 0.51, "optB88-vdW": 0.38, "RPBE": 1.51}, "in_rev-vdW-DF2": {"copies_by_their_bonds": {"N to 1 Si": 4}, "bonds_to_the_slab_Å": {"N–Si": "1.73"}, "to_the_nearest_other_copy_Å": "3.58 to 3.62", "mean_bader_charge_e": -0.71, "work_function_eV": 3.96, "largest_move_of_a_slab_atom_Å": 0.07, "structure_Å": "C 4.47 1.30 2.33; N 3.99 2.52 1.70; C 3.94 3.65 2.61; C 1.90 11.00 2.58; N 2.92 11.51 1.68; C 4.23 11.63 2.30; C -4.82 11.07 2.58; N -4.88 12.22 1.69; C -5.35 13.43 2.33; C 10.44 3.83 2.60; N 9.47 3.25 1.68; C 8.14 3.12 2.27"}}, {"copies": 5, "per_nm²": 3.2, "each_further_copy_eV": {"rev-vdW-DF2": 0.55, "r²SCAN+rVV10": 0.57, "optB88-vdW": 0.43, "RPBE": 1.73, "range": "1.30 eV, 159% of their mean size (0.14 eV without RPBE)", "signs": "agree"}, "mean_of_all_copies_eV": {"rev-vdW-DF2": 0.49, "r²SCAN+rVV10": 0.52, "optB88-vdW": 0.39, "RPBE": 1.55}, "in_rev-vdW-DF2": {"copies_by_their_bonds": {"N to 1 Si": 5}, "bonds_to_the_slab_Å": {"N–Si": "1.73"}, "to_the_nearest_other_copy_Å": "3.27 to 3.60", "mean_bader_charge_e": -0.72, "work_function_eV": 3.81, "largest_move_of_a_slab_atom_Å": 0.09, "structure_Å": "C 4.61 1.36 2.31; N 4.00 2.52 1.69; C 3.93 3.67 2.58; C 6.48 8.15 2.50; N 7.64 8.35 1.66; C 8.87 7.80 2.23; C 1.91 10.99 2.59; N 2.92 11.51 1.69; C 4.21 11.72 2.33; C -4.48 11.24 2.64; N -4.86 12.27 1.69; C -5.46 13.44 2.30; C 10.50 3.73 2.61; N 9.49 3.25 1.68; C 8.17 3.18 2.28"}}, {"copies": 6, "per_nm²": 3.8, "each_further_copy_eV": {"rev-vdW-DF2": 0.57, "r²SCAN+rVV10": 0.6, "optB88-vdW": 0.44, "RPBE": 1.84, "range": "1.40 eV, 162% of their mean size (0.16 eV without RPBE)", "signs": "agree"}, "mean_of_all_copies_eV": {"rev-vdW-DF2": 0.5, "r²SCAN+rVV10": 0.54, "optB88-vdW": 0.4, "RPBE": 1.6}, "in_rev-vdW-DF2": {"copies_by_their_bonds": {"N to 1 Si": 6}, "bonds_to_the_slab_Å": {"N–Si": "1.73"}, "to_the_nearest_other_copy_Å": "3.27 to 3.63", "mean_bader_charge_e": -0.73, "work_function_eV": 3.67, "largest_move_of_a_slab_atom_Å": 0.1, "structure_Å": "C 0.64 5.65 2.30; N -0.68 5.60 1.69; C -1.75 5.36 2.65; C 1.14 9.39 2.57; N 0.00 9.16 1.70; C -1.28 9.32 2.36; C 8.63 7.77 2.33; N 7.51 8.42 1.68; C 6.31 8.46 2.49; C 14.71 -0.60 2.65; N 14.37 0.43 1.69; C 13.86 1.64 2.30; C 4.70 1.34 2.24; N 4.06 2.51 1.68; C 4.06 3.65 2.59; C 9.85 1.98 2.50; N 9.42 3.09 1.66; C 8.34 3.87 2.24"}}, {"copies": 7, "per_nm²": 4.4, "each_further_copy_eV": {"rev-vdW-DF2": 0.87, "r²SCAN+rVV10": 0.84, "optB88-vdW": 0.73, "RPBE": 2.42, "range": "1.69 eV, 139% of their mean size (0.14 eV without RPBE)", "signs": "agree"}, "mean_of_all_copies_eV": {"rev-vdW-DF2": 0.56, "r²SCAN+rVV10": 0.58, "optB88-vdW": 0.45, "RPBE": 1.72}, "in_rev-vdW-DF2": {"copies_by_their_bonds": {"N to 1 Si": 7}, "bonds_to_the_slab_Å": {"N–Si": "1.73 to 1.74"}, "to_the_nearest_other_copy_Å": "3.20 to 3.53", "mean_bader_charge_e": -0.73, "work_function_eV": 3.59, "largest_move_of_a_slab_atom_Å": 0.1, "structure_Å": "C 10.38 2.39 2.57; N 9.55 3.18 1.68; C 8.44 3.86 2.32; C 0.89 8.44 2.61; N 0.00 9.14 1.70; C -1.17 9.71 2.34; C 1.39 -0.74 2.62; N 1.10 0.33 1.69; C 0.58 1.52 2.33; C 4.37 1.43 2.41; N 3.95 2.63 1.71; C 3.92 3.79 2.57; C 8.75 7.83 2.28; N 7.54 8.33 1.66; C 6.36 8.12 2.47; C -1.76 5.78 2.64; N -0.73 5.46 1.68; C 0.51 4.95 2.25; C 1.79 11.94 2.55; N 2.86 11.53 1.67; C 3.94 10.79 2.30"}}, {"copies": 8, "per_nm²": 5.1, "each_further_copy_eV": {"rev-vdW-DF2": 1.0, "r²SCAN+rVV10": 0.89, "optB88-vdW": 0.88, "RPBE": 2.84, "range": "1.96 eV, 140% of their mean size (0.12 eV without RPBE)", "signs": "agree"}, "mean_of_all_copies_eV": {"rev-vdW-DF2": 0.61, "r²SCAN+rVV10": 0.62, "optB88-vdW": 0.5, "RPBE": 1.86}, "in_rev-vdW-DF2": {"copies_by_their_bonds": {"N to 1 Si": 8}, "bonds_to_the_slab_Å": {"N–Si": "1.73"}, "to_the_nearest_other_copy_Å": "3.17 to 3.18", "mean_bader_charge_e": -0.73, "work_function_eV": 3.54, "largest_move_of_a_slab_atom_Å": 0.06, "structure_Å": "C 0.56 8.23 2.58; N -0.08 9.16 1.67; C -1.13 9.93 2.29; C 8.49 3.99 2.29; N 9.55 3.22 1.67; C 10.19 2.29 2.58; C -1.95 5.68 2.58; N -0.83 5.52 1.67; C 0.33 4.92 2.29; C 1.72 11.62 2.58; N 2.84 11.47 1.67; C 4.00 10.87 2.29; C 2.86 2.71 2.58; N 3.98 2.55 1.67; C 5.15 1.95 2.29; C 6.53 8.65 2.58; N 7.65 8.49 1.67; C 8.81 7.89 2.29; C 1.72 -0.69 2.58; N 1.07 0.24 1.67; C 0.01 1.02 2.29; C 5.38 5.26 2.58; N 4.74 6.19 1.67; C 3.68 6.96 2.29"}}, {"copies": 9, "per_nm²": 5.7, "mean_of_all_copies_eV": {"rev-vdW-DF2": 0.95, "r²SCAN+rVV10": 0.97, "optB88-vdW": 0.82, "RPBE": 2.3}, "in_rev-vdW-DF2": {"copies_by_their_bonds": {"N to 1 Si": 8, "N to 2 Si": 1}, "bonds_to_the_slab_Å": {"N–Si": "1.73 to 2.00"}, "to_the_nearest_other_copy_Å": "2.79 to 3.22", "mean_bader_charge_e": -0.75, "work_function_eV": 3.19, "largest_move_of_a_slab_atom_Å": 1.19, "structure_Å": "C -3.13 9.66 2.70; N -3.71 10.96 2.43; C -3.89 11.68 3.68; C 4.95 1.78 2.32; N 3.97 2.70 1.76; C 3.30 3.48 2.78; C 10.62 2.98 2.65; N 9.55 3.21 1.69; C 8.31 3.66 2.28; C 3.69 10.33 2.24; N 2.90 11.40 1.68; C 2.38 12.28 2.70; C -1.87 5.98 2.61; N -0.84 5.54 1.68; C 0.38 5.07 2.29; C 8.61 7.17 1.87; N 7.60 8.18 1.60; C 6.82 8.64 2.73; C 0.51 8.42 2.59; N -0.06 9.31 1.61; C -0.34 10.65 2.08; C 3.71 6.98 2.29; N 4.74 6.19 1.66; C 5.64 5.50 2.57; C 12.58 -0.05 1.91; N 13.64 0.67 1.16; C 13.85 1.97 1.82"}}, {"copies": 10, "per_nm²": 6.3, "mean_of_all_copies_eV": {"rev-vdW-DF2": 1.32, "r²SCAN+rVV10": 1.35, "optB88-vdW": 1.19, "RPBE": 2.77}, "in_rev-vdW-DF2": {"copies_by_their_bonds": {"N to 1 Si": 9, "N to 2 Si": 1}, "bonds_to_the_slab_Å": {"N–Si": "1.74 to 2.01"}, "to_the_nearest_other_copy_Å": "2.61 to 3.07", "mean_bader_charge_e": -0.75, "work_function_eV": 3.22, "largest_move_of_a_slab_atom_Å": 1.18, "structure_Å": "C -0.48 -0.15 1.96; N 0.59 0.58 1.34; C 0.45 1.97 1.59; C 0.87 8.76 2.58; N -0.05 9.25 1.58; C -0.48 10.59 1.89; C 3.05 3.04 2.90; N 3.69 2.44 1.74; C 4.68 1.50 2.22; C -0.02 4.89 2.48; N -0.92 5.73 1.73; C -1.58 6.72 2.56; C 3.82 10.80 2.46; N 2.77 11.54 1.78; C 1.97 12.30 2.72; C 10.54 2.11 2.53; N 9.89 3.16 1.77; C 9.82 4.35 2.57; C 4.14 7.87 1.77; N 3.94 6.59 1.07; C 2.86 5.88 1.77; C 6.83 3.77 2.04; N 5.82 4.83 2.16; C 5.70 5.31 3.52; C 6.83 8.71 2.96; N 7.47 8.26 1.73; C 8.29 7.09 2.00; C -3.09 9.49 2.58; N -3.64 10.81 2.37; C -3.91 11.44 3.65"}}, {"copies": 12, "per_nm²": 7.6, "mean_of_all_copies_eV": {"rev-vdW-DF2": 2.1, "r²SCAN+rVV10": 2.19, "optB88-vdW": 1.96, "RPBE": 3.63}, "in_rev-vdW-DF2": {"copies_by_their_bonds": {"N to 1 Si": 11, "N to 2 Si": 1}, "bonds_to_the_slab_Å": {"N–Si": "1.74 to 1.99"}, "to_the_nearest_other_copy_Å": "2.63 to 3.03", "mean_bader_charge_e": -0.75, "work_function_eV": 3.14, "largest_move_of_a_slab_atom_Å": 1.37, "structure_Å": "C -2.12 8.54 1.43; N -0.85 9.15 1.21; C -0.72 10.48 1.73; C 1.83 11.62 2.87; N 2.75 11.65 1.74; C 4.03 11.14 2.19; C 3.16 6.10 1.85; N 4.09 6.82 0.98; C 4.29 8.18 1.49; C -2.02 5.62 2.83; N -1.00 5.73 1.78; C 0.22 5.12 2.29; C 5.82 6.62 3.66; N 5.87 5.58 2.63; C 6.06 4.35 3.38; C -4.50 12.14 3.80; N -3.75 11.37 2.80; C -3.00 10.45 3.65; C 3.13 3.23 2.92; N 3.87 2.62 1.82; C 4.66 1.52 2.36; C 7.08 9.37 2.70; N 7.36 8.40 1.66; C 8.43 7.53 2.11; C 9.55 2.47 3.81; N 10.60 2.35 2.79; C 11.80 2.22 3.59; C -0.56 0.23 1.55; N 0.66 0.83 1.12; C 0.74 2.23 1.42; C 7.42 2.51 1.50; N 8.66 3.15 1.18; C 8.72 4.50 1.66; C 2.19 8.33 3.73; N 1.05 8.29 2.83; C -0.08 8.15 3.74"}}], "denser_layers": "The search stopped once further copies bound over 3.5 eV more weakly than a lone one on PET-MAD. Beyond 9 in the cell further copies bind over 3.5 eV more weakly than a lone one in rev-vdW-DF2, so those rows are forced packings. A real layer may saturate well before that, or take up more by rebuilding the face further.", "whether_the_methods_agree_on_further_copies": {"margin_eV": 0.05, "on_each_member's_sign": {"agree": 7, "disagree": 0}, "on_each_pair's_order": {"agree": 14, "disagree": 0, "too_close_to_tell": 7}}, "doubts": ["Some of these results are doubtful; see the notes after them."], "notes_on_the_results": {"doubts": ["With 9, 10, 12 in the cell, atoms of the slab move by up to 1.4 Å, which the listed structures don't show. So those energies include a lifting of atoms or a rebuilding of the face, which wasn't searched for itself. They can lie several eV a cell above the lowest, so no further copy's energy is listed between such a row and the next."]}, "run_times": ["a search for a fragment's layers with the learned potential PET-MAD (204 atoms): 10,237 s on 16 vCPUs (AMD EPYC).", "anneals by molecular dynamics, and relaxations with a learned potential, and not DFT, 10 runs (105 to 204 atoms): 79 to 159 s each on one shared H100.", "relaxations with a learned potential, and not DFT, 10 runs (105 to 204 atoms): 2 to 14 s each on one shared H100.", "rev-vdW-DF2 relaxation of a slab in our DFT code, 43 runs (96 to 204 atoms): 43 to 433 s each on 16 vCPUs (AMD EPYC, Intel Xeon).", "rev-vdW-DF2 single point on a slab in our DFT code, with a search for lower electronic states, 12 runs (96 to 204 atoms): 25 to 437 s each on 16 vCPUs (AMD EPYC, Intel Xeon).", "r²SCAN+rVV10 single point on a slab in our DFT code, with a search for lower electronic states, 11 runs (96 to 204 atoms): 137 to 227 s each on 16 vCPUs (AMD EPYC).", "optB88-vdW single point on a slab in our DFT code, with a search for lower electronic states, 11 runs (96 to 204 atoms): 42 to 89 s each on 16 vCPUs (AMD EPYC).", "RPBE single point on a slab in our DFT code, with a search for lower electronic states, 11 runs (96 to 204 atoms): 24 to 51 s each on 16 vCPUs (AMD EPYC)."]}